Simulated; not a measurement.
{"formula": "Pd5AuP2", "space_group": "Immm", "property": "optical response and colour of a metal", "method": {"name": "r²SCAN", "program": "dft", "known_error": "In our tests on 21 metals, its reflectance near 633 nm missed the measured one by 4 percentage points in the median, but by 19 to 28 in copper, TiN and AuAl₂, and in an earlier test by 38 in VN."}, "notes": ["The spectrum is that of independent particles, without local fields or spin–orbit coupling. The free electrons' damping isn't calculated, but taken as 0.1 eV. The transitions between bands are smeared by 0.1 eV, and their lifetimes, which would smooth peaks and dips, are left out.", "A reflectance is a flat surface's at normal incidence, and the colour is that of its mirror reflection in daylight. They and ε are means over polarisations. The film is free-standing and has that mean ε, and the sunlight is AM1.5G. The sphere is far smaller than the wavelength, and a value for a range is a mean over photon energy.", "The lowest plasmon is taken as the first energy at which ε₁ rises through zero with an ε₂ under 2, or under 5 if that zero is sharp. The strongest peak of energy loss can lie far higher. Over 8 eV ε₁ often grazes zero, so the plasmon can be many eV wide, and another zero could have counted. Its energy hasn't been tested against measurement."], "values": {"unscreened_plasma_energy_of_free_electrons_eV": 4.09, "least_unscreened_plasma_energy_over_polarisations_eV": 3.95, "polarisation_of_plasmon_and_onset": "none, as they are those of the mean ε", "lowest_plasmon_eV": 16.34, "interband_onset_eV": null, "reflectance_percent": {"450 nm": 44, "550 nm": 51, "633 nm": 62, "650 nm": 63}, "permittivity_at_633_nm": {"ε1": -7.9, "ε2": 14}, "interband_ε2": {"0.5 eV": 82, "0.75 eV": 50, "1 eV": 37, "1.25 eV": 32, "1.5 eV": 25, "2 eV": 13, "3 eV": 10, "5 eV": 7.0}, "plasmonic_quality_−ε1/ε2_at_633_nm": 0.55, "colour_CIELAB": {"L*": 78, "a*": 4, "b*": 9, "C*": 10}, "sunlight_absorbed_by_an_opaque_piece_percent": 39, "daylight_through_a_10_nm_film_percent": 34, "width_of_hyperbolic_range_eV": 0.0, "absorption_of_a_small_sphere_in_water_um2_per_um3": {"400 to 700 nm": 22, "700 to 1350 nm": 4.8}, "mean_interband_ε2_from_800_to_2500_nm": 41}, "structure": {"cell": {"a": 3.556, "b": 6.138, "c": 11.413}, "sites": [["Pd", "2a", 0, 0, 0], ["Pd", "8l", 0, 0.251, 0.3535], ["Au", "2d", 0.5, 0, 0.5], ["P", "4i", 0, 0, 0.2021]], "relaxed_in": "r²SCAN", "starting_structure": "a calculated one from the Alexandria database"}, "ground_state": {"method": "r²SCAN", "program": "dft", "energy_above_hull_meV_per_atom": 35, "magnetic_order": "none"}, "notes_on_the_results": {"notes": ["The free electrons' plasma energy is 4.09 eV (4.3 along a, 4.0 along b and 4.0 along c). The mean ε₁ first rises through zero at 2.89 eV, but with an ε₂ of 10 that is too damped to count as a plasmon. The lowest zero that is sharp, or has little loss, is the plasmon at 16.34 eV.", "The mean ε₂ of the transitions between bands is already over 1 at 0.3 eV, the lowest energy that is looked at, so no onset is given. A clear window, in which it stays under 1 just above the plasmon, is looked for only where the plasmon lies under 5 eV.", "At 633 nm, by axis, ε is −11 + 14i along a, −4.5 + 16i along b and −8.2 + 14i along c. Depending on the polarisation, it reflects 67% along a, 56% along b and 62% along c, a contrast of 11 points.", "The absorption of a small sphere of it in water has no strong, clear peak between 0.5 and 5 eV, but rises to 61 μm² per μm³ by 5 eV. The sphere's plasmon needs ε₁ near −3.5 and a small ε₂.", "From 2.80 eV to 5.10 eV, ε₁ is negative for one polarisation and positive for another, and that is the widest of several such stretches. But to count as hyperbolic it has to be larger in size than ε₂ in both, and no such range is 0.05 eV wide. Within that stretch it comes nearest at 3.08 eV, where ε is 0.98 + 9.2i along a, 1.5 + 11i along b and −1.4 + 11i along c."]}, "run_times": {"this_property": ["r²SCAN single point with independent-particle optics (8 atoms, 480 k-points, 240-point k-mesh for the optics, 125 bands, k·p interpolation between the k-points): 72 s on 4 vCPUs (AMD EPYC)."]}}